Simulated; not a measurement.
{"property": "capture of carriers at a defect's level", "host": "β-Si₃N₄", "formula": "Si3N4", "space_group": "P6_3/m", "defect": "C on a site of N next to Si on a site of N", "symbol": "C_N–Si_N", "level": "(+2/+1)", "lies_on": "site 1 of N's 2 kinds (3 Si at a mean 1.73 Å in the crystal) and site 1 of N's 2 kinds (3 Si at a mean 1.73 Å in the crystal)", "method": "Every value is calculated by DFT, and not measured, in our plane-wave PAW DFT code. Each is under its method's name: the screened hybrid HSE06; DD-r²SCAN, which is r²SCAN with a share of 1/ε∞ = 0.248 of unscreened exact exchange; the middle-range hybrid HISS; or plain r²SCAN, whose gap is too narrow. The cell has 168 sites, on r²SCAN's lattice, with one mean-value k-point and smooth cutoffs centred on 480 eV (HSE06 and HISS) and 510 eV (DD-r²SCAN and r²SCAN). Each charge's start came from a search of many sites, shapes and spins in r²SCAN and HSE06, on an earlier build. HSE06 relaxed those starts. To find two states that a downhill path joins, one charge's structure is then given the other charge and relaxed. Each method relaxed both states at those spins, and followed each along the line through the minima, with closed shells kept unpolarised. Lower electronic states were searched for at both minima's structures, and not at the other points. The points take a looser SCF tolerance than the default, which moved a test's energy by under 0.2 meV. Where the carrier leaves its orbital on the defect, the difference of the two curves is extended as a straight line. Levels have Kumagai and Oba's correction (Phys. Rev. B 89, 195205), and count from that method's own band edges. The ions beyond the cell are added, as a second vibration that a point charge displaces, to the relaxation energies, Huang–Rhys factors, light, barriers and cross-sections. Cross-sections follow Alkauskas, Yan and Van de Walle (Phys. Rev. B 90, 075202), on each method's anharmonic curves. All take HSE06's electron–phonon coupling with the bands within 26 meV of the edge, uncorrected for the cell's charge, and a point charge's Sommerfeld factor at HSE06's harmonic mean mass. That analysis is by our own code. There is no spin–orbit coupling, dispersion term, vibrational entropy or narrowing of the gap by vibrations.", "lab_check": {"result": "This kind missed most of the marks that were set before it was compared with measurements. Only its levels passed. The figures are HSE06's, mostly for Si, Ge and GaN, and no gate oxide or silicon nitride was checked.", "levels": "Passed in HSE06 and DD-r²SCAN, and missed in the other two. 55 of 57 were found, and missed by 0.13 eV on average (10% of the gap), and by up to 0.67. DD-r²SCAN's missed by 0.13, HISS's by 0.18 and r²SCAN's by 0.28. Differences within a host missed by 0.14 eV, which is 90% of their mean size, though those over 0.2 eV had the right sign in 93% of pairs. The only three in oxides (Ga₂O₃ and ZnO) were all about 0.4 eV too shallow (34 to 71% of their depth). HSE06's gaps of GaN and AlN are 8% too narrow, and the other hybrids' 5 to 16% too wide. Oxides' gaps may be further off.", "relaxation_energies": "Missed. 20 were too large by 0.17 eV on average (53% of the measured mean), as an offset and not a factor, and the other hybrids' were larger still. In GaN about 0.07 eV of that comes from how the measured ones are defined. Changes within a host were good to 28%, and those over 0.1 eV had the right sign in 96% of pairs. Ten phonon energies were 37% too low, largely as they leave out the ions beyond the cell.", "light": "Missed. All 16 energies were too low, by 0.45 eV on average (17%; DD-r²SCAN's missed by 12% and HISS's by 11%) and by up to 1.3 in ZnO, though changes over 0.2 eV within a host all had the right sign. Ten widths in GaN were within 11% on average, but their order was unreliable.", "cross_sections": "Missed badly. 30 of 44 got a value. The 16 that release under three times their relaxation energy were off by a median factor of 10, and by up to 10⁵. The other 14 were off by a median factor of about 6,000, and by up to 10¹⁰ or more, nearly all too low, as were all 7 at attractive centres.", "barriers": "Missed. The cross-sections' own had a value for only 11, which missed by 0.02 eV on average, or as much as their size. Of the 16 classical barriers on the curves, 8 were under 0.1 eV, and the rest were 0.12 to 2.3 eV. So a high barrier or a small cross-section here doesn't show that the real capture is slow."}, "known_error": "A random sample, of 69 levels of 25 defects, was repeated in HSE06 in a cell about twice as large, at one k-point. In gaps over 2 eV the levels moved by 0.3% of the gap on average, the relaxation energies by 1.5% of their mean and the barriers by 5% of theirs. In narrower gaps those were 1.3%, 7% and 27%, the last mostly in a few cases. Cross-sections typically moved under twofold, but at worst by over 10⁵ (in Ge). By the later, fuller set of those repeats, about one in nine distances between the minima, and one in seven Huang–Rhys factors, moved by 10% or more. Searching 26 crossings in all coordinates changed their barriers by about 20% of their mean, and lowered 5 by over 0.1 eV. In a small cell, VASP's HSE06 repeated 172 sums of the two relaxation energies to 0.3% of their mean in the wider gaps, and to 0.5% in the narrower. In one more it ended in another electronic state, and was 55% higher. A barrier that rests on an extended curve is rough. Searching 61 defects again, with three times the random moves, found a lower state at 7 of their 183 stable charges (4%).", "definitions": "Q is the mass-weighted distance along the straight line from the higher charge's minimum (x = 0) to the lower's (x = 1). A charge's relaxation energy is its energy at the other's structure above its own minimum. Its phonon energy is from the cell's curvature along Q about that minimum, and its Huang–Rhys factor counts the phonons in its relaxation. A barrier on the curves is the least classical energy at which the two states meet, with the carrier at its band's edge. Tunnelling or a crossing off the line can make a real activation energy far lower, and a repulsive centre's field adds to it. Marcus's is (released − λ)²/4λ, for the mean relaxation energy λ, where the two are within twofold. A capture is inverted if it releases more than the final charge's relaxation energy. Light's energies are vertical ones, between the level and that band's edge. They're given where they lie in the gap and both charges keep the carrier on the defect, and don't show that it glows. A width is at half height, for a Gaussian. It takes one vibration along the line for all those in the cell, and so is narrower than they would give wherever soft and stiff ones both take part. A cross-section is for direct capture by many phonons alone, into one final structure, and is the coefficient over √(3kT/m), with the density-of-states mass. It leaves out capture through excited or hydrogen-like states, other vibrations, Auger capture and light, so a real one can be far larger. The carrier is taken to be in its band, though many oxides trap holes by themselves. A host's atom between the sites, with an empty site beside it, has sometimes just swung aside by about 1 Å, with its bonds whole. A small v is a vacancy.", "notes_with_values_in_HSE06_unless_they_name_another_method": ["Some of these results are doubtful; see the notes after them."], "band_gap_eV": {"HSE06": 5.77, "DD-r²SCAN": 6.95, "HISS": 6.62, "r²SCAN": 4.99}, "level_above_valence_band_eV": {"HSE06": 0.45, "DD-r²SCAN": 0.81, "HISS": 0.78, "r²SCAN": -0.26}, "distance_between_the_minima_u½Å": {"HSE06": 5.03, "DD-r²SCAN": 4.47, "HISS": 4.37, "r²SCAN": 4.54}, "longest_move_of_an_atom_Å": {"HSE06": 0.71, "DD-r²SCAN": 0.68, "HISS": 0.67, "r²SCAN": 0.7}, "part_of_each_relaxation_energy_from_ions_beyond_the_cell_eV": 0.21, "states": [{"charge": 2, "net_spin_μB": 0, "structure_in_HSE06": "One Si lies between the sites, with 4 N at 1.68 to 2.04 Å. One Si lies 0.80 Å from a 3-fold site of N, with 1 C at 1.86 Å, 5 Si at 2.23 to 2.83 Å and 2 N at 2.24 to 2.86 Å. One C lies 0.31 Å from a 3-fold site of N, with 4 Si at 1.83 to 1.86 Å. A 4-fold site of Si is empty, 1.18 Å from the Si, 1.69 Å from the Si and 3.14 Å from the C.", "relaxation_energy_eV": {"HSE06": 1.1, "DD-r²SCAN": 1.1, "HISS": 1.25, "r²SCAN": 0.7}, "phonon_energy_meV": {"HSE06": 36, "DD-r²SCAN": 34, "HISS": 36, "r²SCAN": 33}, "Huang_Rhys_factor": {"HSE06": 27.0, "DD-r²SCAN": 28.0, "HISS": 31.0, "r²SCAN": 17.0}}, {"charge": 1, "net_spin_μB": 1, "structure_in_HSE06": "One Si lies 0.66 Å from a 3-fold site of N, with 1 C at 1.88 Å, 3 Si at 2.21 to 2.32 Å and 2 N at 2.80 to 2.81 Å. One C lies 0.37 Å from a 3-fold site of N, with 4 Si at 1.86 to 1.88 Å. Those two atoms are 1.88 Å apart.", "relaxation_energy_eV": {"HSE06": 2.33, "DD-r²SCAN": 2.17, "HISS": 2.16, "r²SCAN": 2.04}, "phonon_energy_meV": {"HSE06": 41, "DD-r²SCAN": 43, "HISS": 45, "r²SCAN": 43}, "Huang_Rhys_factor": {"HSE06": 53.0, "DD-r²SCAN": 47.0, "HISS": 45.0, "r²SCAN": 45.0}}], "electron_capture": {"reaction": "C_N–Si_N(+2) + e⁻ → C_N–Si_N(+1)", "centre": "attractive", "energy_released_eV": {"HSE06": 5.32, "DD-r²SCAN": 6.14, "HISS": 5.84, "r²SCAN": 5.25}, "barrier_rests_on_an_extended_curve_in": "HSE06 and HISS", "barrier_on_the_curves_eV": {"HSE06": "over 2.5", "DD-r²SCAN": "not found, as the level stops moving", "HISS": "over 2.5", "r²SCAN": "not found, as the level stops moving"}, "Marcus's_barrier_eV": {"DD-r²SCAN": "over 2.5", "HISS": "over 2.5"}, "emitted_light_eV": {"HSE06": 2.99, "DD-r²SCAN": 3.98, "HISS": 3.68, "r²SCAN": 3.21}, "its_width_at_0_K_eV": {"HSE06": 0.5, "DD-r²SCAN": 0.5, "HISS": 0.5, "r²SCAN": 0.48}, "doubts_on_the_cross_section": "An attractive centre often captures much faster through its hydrogen-like states.", "direct_multiphonon_cross_section_at_300_K_cm²": {"HSE06": "under 1e-24", "HISS": "under 1e-24"}, "in_HSE06": {"coupling_eV_per_u½Å": 0.018, "coupling_taken_at": "C_N–Si_N(+1)", "Sommerfeld_factor_at_300_K": 29.0}}, "hole_capture": {"reaction": "C_N–Si_N(+1) + h⁺ → C_N–Si_N(+2)", "centre": "repulsive", "energy_released_eV": {"HSE06": 0.45, "DD-r²SCAN": 0.81, "HISS": 0.78, "r²SCAN": -0.26}, "barrier_on_the_curves_eV": {"DD-r²SCAN": 0.05, "HISS": 0.09}, "Marcus's_barrier_eV": {"DD-r²SCAN": 0.1, "HISS": 0.12}, "absorbed_light_that_frees_the_carrier_eV": {"HSE06": 2.78, "DD-r²SCAN": 2.98, "HISS": 2.94, "r²SCAN": 1.78}, "direct_multiphonon_cross_section_at_300_K_cm²": {"HSE06": 5.6e-22, "DD-r²SCAN": 4.1e-19, "HISS": 7e-20, "r²SCAN": "under 1e-24"}, "its_range_among_the_hybrids_in_decades": 2.9, "in_HSE06": {"coupling_eV_per_u½Å": 0.011, "coupling_taken_at": "C_N–Si_N(+2)", "Sommerfeld_factor_at_300_K": 0.00019, "coefficient_at_300_K_cm³_per_s": 6.5e-15, "cross_section_cm²": {"150 K": "under 1e-24", "450 K": 1.6e-20}, "its_activation_energy_near_300_K_eV": 0.24}}, "agreement_between_methods": {"the_level_lies": {"in the gap's lower half": "HSE06, DD-r²SCAN and HISS", "outside the gap": "r²SCAN"}, "the_lower_barrier_on_the_curves_is": {"the hole's": "HSE06 and HISS"}, "the_electron's_capture_is": {"inverted": "HSE06, DD-r²SCAN, HISS and r²SCAN"}, "the_hole's_capture_is": {"not inverted": "HSE06, DD-r²SCAN, HISS and r²SCAN"}, "range_of_λ_among_the_hybrids_as_percent_of_its_mean": 5}, "atoms_in_HSE06": {"orbital_that_takes_the_carrier": "By Löwdin's projections at x = 0.5 and one k-point, which can make like atoms differ, it has 46% on Si2 (mostly p), 10% on N1 (mostly p), 7% on N3 (mostly p), 7% on Si1 (mostly p) and 6% on N5 (mostly p), and 2% on the half of the atoms that is furthest from the defect.", "bonds_and_near_distances_that_change_most_Å_from_+2_to_+1": ["Si1–N4 2.041 → 3.020", "N1–Si2 2.241 → 2.812", "Si1–Si2 2.814 → 2.325", "N4–Si9 1.855 → 1.736", "N4–Si8 1.833 → 1.732", "Si7–Si2 2.289 → 2.207"], "columns": "atom | place at x = 0, in Å from the defect's middle | move to x = 1, in Å | moments at x = 0 and 1, in μB", "nearest_atoms": ["Si1 | 1.57 0.66 -0.89 | -0.68 -0.19 0.06 | 0.00 0.17", "Si2 | -0.88 -0.45 -0.06 | -0.26 -0.01 -0.11 | 0.00 0.28", "C1 | -1.16 -0.44 1.78 | 0.03 0.01 -0.07 | 0.00 0.01", "N1 | 1.26 -0.20 0.57 | 0.27 0.12 0.08 | 0.00 0.09", "N2 | 1.39 -0.17 -2.34 | 0.03 0.01 0.04 | 0.00 0.04", "N3 | 0.55 2.02 -0.83 | -0.16 0.06 0.00 | 0.00 0.09", "Si3 | 0.47 0.31 2.11 | 0.07 -0.01 -0.06 | 0.00 0.02", "Si4 | -2.62 0.66 2.07 | 0.02 0.00 -0.02 | 0.00 0.00", "Si5 | -1.34 -2.27 2.05 | 0.02 0.01 -0.01 | 0.00 0.01", "N4 | 3.43 -0.18 -0.83 | 0.33 -0.28 -0.01 | 0.00 0.00", "Si6 | -1.27 -2.53 -0.79 | -0.02 -0.04 -0.02 | 0.00 0.04", "Si7 | -2.66 0.79 -0.79 | -0.16 0.04 -0.01 | 0.00 0.04", "Si8 | 2.92 -1.00 -2.39 | 0.06 0.03 0.09 | 0.00 0.00", "N5 | -3.90 -0.41 -0.82 | -0.14 0.03 -0.01 | 0.00 0.06", "Si9 | 5.08 0.68 -0.83 | 0.05 -0.06 0.00 | 0.00 0.00"]}, "curves_in_HSE06": {"columns": "x | Q in u½Å | the cell's energy in eV above its own minimum, of C_N–Si_N(+2) | of C_N–Si_N(+1). Brackets mark a point that the curve leaves out, as one charge's electrons are changing their state there or before it, and a dash one that wasn't obtained.", "points": ["-0.55 | -2.78 | 2.677 | –", "-0.45 | -2.24 | 1.458 | –", "-0.32 | -1.62 | 0.626 | –", "-0.25 | -1.24 | 0.322 | (2.875)", "0.00 | 0.00 | 0.000 | 2.123", "0.17 | 0.84 | 0.076 | 1.700", "0.33 | 1.68 | 0.225 | 1.297", "0.50 | 2.52 | 0.371 | 0.873", "0.67 | 3.35 | 0.501 | 0.455", "0.83 | 4.19 | 0.652 | 0.130", "1.00 | 5.03 | 0.897 | 0.000", "1.18 | 5.93 | 1.322 | 0.178", "1.32 | 6.66 | (1.845) | 0.609", "1.49 | 7.48 | – | 1.376", "1.66 | 8.37 | – | 2.682"]}, "host_crystal": {"primitive_cell_Å": ["0.0000 0.0000 -2.9061", "3.8027 -6.5865 0.0000", "-7.6055 0.0000 0.0000"], "supercell_matrix": [[0, 2, 1], [0, 1, -1], [-4, -1, 0]], "nearest_image_Å": 13.2, "means_over_directions_in_r²SCAN": {"optical_permittivity": 4.02, "static_permittivity": 7.75, "mean_longitudinal_optical_phonon_meV": 130}, "masses_of_one_band_and_valley_in_HSE06": {"electron": {"density_of_states": 0.71, "harmonic_mean": 0.47}, "hole": {"density_of_states": 1.0, "harmonic_mean": 0.96}}}, "notes_on_the_results": {"notes_with_values_in_HSE06_unless_they_name_another_method": ["This C_N–Si_N(+2) lies 0.45 eV above the lowest that was found at that charge, which lies on site 1 of N's 2 kinds (3 Si at a mean 1.73 Å in the crystal) and site 2 of N's 2 kinds (3 Si at a mean 1.74 Å in the crystal). The level between the two charges' lowest states, which needs a change of site, is at 0.90 eV from the valence band's edge.", "At the other charge's structure C_N–Si_N(+2) has a lower electronic state than the one whose values are given: by 0.24 eV in HSE06 (net spin 2 μB), 0.35 eV in DD-r²SCAN (net spin 2 μB), 0.33 eV in HISS (net spin 2 μB) and 0.19 eV in r²SCAN (net spin 2 μB).", "C_N–Si_N(+1) is never the lowest charge (a negative U), by at least 0.04 eV: +2 and 0 are equal at 0.86 eV from the valence band's edge, though their lowest states and its own aren't all on one kind of site.", "In HSE06, DD-r²SCAN, HISS and r²SCAN an atom moves by over 0.6 Å, so one straight vibration describes the change only roughly.", "In DD-r²SCAN and r²SCAN the level stops moving along the line before it reaches the conduction band. An excited state, which an extended curve may follow, or other motions could still take it there, so this doesn't show that electrons are captured slowly.", "In r²SCAN the level lies outside the gap, so one of the two charges would give up its carrier to a band."]}, "run_times": ["HSE06 relaxation and search for lower electronic states in our DFT code, 4 runs (168 atoms): 17 to 27 s each on one H100.", "HSE06 in our DFT code: both charges' relaxations, the points of both curves, and the searches for lower electronic states (168 atoms): 211 s on one H100.", "HSE06 relaxation of the perfect supercell, and band edges in the primitive cell, in our DFT code (168 atoms): 27 s on one H200.", "HSE06 electron–phonon couplings with the band edges in our DFT code (168 atoms): 103 s on one H100.", "DD-r²SCAN in our DFT code: both charges' relaxations, the points of both curves, and the searches for lower electronic states (168 atoms): 220 s on one H100.", "DD-r²SCAN relaxation of the perfect supercell, and band edges in the primitive cell, in our DFT code (168 atoms): 17 s on one H200.", "HISS in our DFT code: both charges' relaxations, the points of both curves, and the searches for lower electronic states (168 atoms): 262 s on one H100.", "HISS relaxation of the perfect supercell, and band edges in the primitive cell, in our DFT code (168 atoms): 37 s on one H200.", "r²SCAN in our DFT code: both charges' relaxations, the points of both curves, and the searches for lower electronic states (168 atoms): 836 s on 32 vCPUs (AMD EPYC 9755).", "r²SCAN relaxation of the perfect supercell, and band edges in the primitive cell, in our DFT code (168 atoms): 12 s on 32 vCPUs (AMD EPYC)."]}